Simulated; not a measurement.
{"formula": "La2WO6", "space_group": "P2_12_12_1", "property": "Seebeck coefficient against doping and temperature", "of": {"carriers": "electrons"}, "method": {"name": "Boltzmann equation at a constant relaxation time, on HSE06's bands without spin–orbit coupling, as our own script fitted them to its levels and r²SCAN's", "program": "The DFT code and BoltzTraP2 26.3.1", "known_error": "In our only tests with gaps over 1 eV in r²SCAN, on three oxides and TiCoSb, whose gaps reach 2.2 eV, it fell short of all 14 measured coefficients, typically by a third. Those tests were with spin–orbit coupling. Our checks add no k-points between the lines that a note describes, so a value can occasionally be off by several times what they show, above all where many bands cross near an edge, as in a supercell."}, "notes": ["Each mass is that of one parabolic band with as many electrons and the same conductivity or Seebeck coefficient.", "The values without an axis are for grains of all orientations side by side.", "While one sign of carrier conducts, the coefficient depends on how the relaxation time changes with energy, and not on its length. The second set of values has scattering in proportion to the density of states, which in doped crystals missed measurements by more, nearly always falling short, and sometimes had the wrong sign.", "Doping only moves the Fermi level in the static crystal's bands, which is crude at 10²¹ per cm³. Phonon drag and polarons are left out, and whether the crystal can be so doped or so heated isn't calculated.", "The remaining notes are on the crystal's structure and ground state.", "In a wide-gap oxide of Ti, V, Nb, Ta, Mo or W, the gap in r²SCAN is typically 0 to 15% below the measured edge of absorption, by our tests."], "caution": "Some of these results are doubtful; see the notes after them.", "structure": {"cell": {"a": 7.517, "b": 10.39, "c": 12.809}, "sites": [["La", "4a", 0.02, 0.2229, 0.4131], ["La", "4a", 0.0676, 0.0844, 0.9154], ["La", "4a", 0.2367, 0.0476, 0.1739], ["La", "4a", 0.2387, 0.5544, 0.3657], ["W", "4a", 0.0353, 0.3778, 0.1308], ["W", "4a", 0.051, 0.7287, 0.819], ["O", "4a", 0.0011, 0.2928, 0.8162], ["O", "4a", 0.0227, 0.5576, 0.7701], ["O", "4a", 0.0256, 0.2033, 0.081], ["O", "4a", 0.0286, 0.9433, 0.0704], ["O", "4a", 0.0496, 0.5451, 0.2069], ["O", "4a", 0.0986, 0.9474, 0.4814], ["O", "4a", 0.1514, 0.2485, 0.6107], ["O", "4a", 0.1746, 0.6571, 0.9351], ["O", "4a", 0.1747, 0.3042, 0.2485], ["O", "4a", 0.1768, 0.8821, 0.8505], ["O", "4a", 0.1788, 0.8518, 0.2943], ["O", "4a", 0.2509, 0.5897, 0.5556]], "relaxed_in": "r²SCAN", "starting_structure": "a calculated one from the Materials Project"}, "values": {"net_doping_per_cm3": [1e+18, 1e+19, 1e+20, 1e+21], "seebeck_coefficient_microvolt_per_K": {"300 K": [-713, -515, -316, -116], "600 K": [-765, -566, -368, -168], "900 K": [-797, -599, -400, -201]}, "seebeck_coefficient_with_scattering_by_density_of_states_microvolt_per_K": {"300 K": [-704, -505, -306, -100], "600 K": [-752, -553, -355, -154], "900 K": [-788, -589, -391, -192]}, "seebeck_coefficient_by_axis_microvolt_per_K": {"a": {"300 K": [-711, -512, -313, -105], "600 K": [-748, -550, -351, -147], "900 K": [-780, -582, -383, -183]}, "b": {"300 K": [-728, -530, -331, -135], "600 K": [-791, -592, -394, -198], "900 K": [-819, -620, -422, -223]}, "c": {"300 K": [null, null, null, null], "600 K": [null, null, null, null], "900 K": [null, null, null, null]}}, "conductivity_over_relaxation_time_1e18_per_ohm_m_s": {"300 K": [0.0032, 0.032, 0.31, 2.5], "600 K": [0.0017, 0.017, 0.17, 1.5], "900 K": [0.0012, 0.012, 0.12, 1.0]}, "conductivity_over_relaxation_time_by_axis_1e18_per_ohm_m_s": {"a": {"300 K": [0.0053, 0.052, 0.51, 4.1], "600 K": [0.0026, 0.026, 0.26, 2.1], "900 K": [0.0016, 0.016, 0.16, 1.4]}, "b": {"300 K": [0.0017, 0.017, 0.17, 1.4], "600 K": [0.0011, 0.011, 0.11, 0.98], "900 K": [0.00082, 0.0082, 0.081, 0.76]}, "c": {"300 K": [null, null, null, null], "600 K": [null, null, null, null], "900 K": [null, null, null, null]}}, "fermi_level_above_the_conduction_band_bottom_eV": {"300 K": [-0.17, -0.11, -0.05, 0.02], "600 K": [-0.39, -0.27, -0.15, -0.03], "900 K": [-0.63, -0.45, -0.27, -0.08]}, "conductivity_mass_in_electron_masses": {"300 K": [8.8, 8.8, 9.0, 11], "600 K": [16, 16, 16, 19], "900 K": [24, 24, 25, 27]}, "seebeck_mass_in_electron_masses": {"300 K": [5.5, 5.5, 5.4, 4.3], "600 K": [4.1, 4.1, 4.0, 3.6], "900 K": [3.5, 3.5, 3.5, 3.2]}, "highest_power_factor_over_relaxation_time_1e10_W_per_m_K2_s": {"300 K": 4.5, "600 K": 4.3, "900 K": 4.2}, "doping_at_that_power_factor_per_cm3": {"300 K": 4e+20, "600 K": 7e+20, "900 K": 1e+21}, "seebeck_coefficient_at_that_power_factor_microvolt_per_K": {"300 K": -193, "600 K": -198, "900 K": -201}, "gap_of_these_bands_eV": 4.77}, "ground_state": {"method": "r²SCAN", "program": "dft", "energy_above_hull_meV_per_atom": 7, "magnetic_order": "none"}, "notes_on_the_results": {"notes": ["The electrons are so heavy that they may hop rather than move in bands, which the calculation assumes.", "The bands are r²SCAN's, corrected by a fit to HSE06's own levels at 18 k-points. Near the edges the fit misses a point that is left out of it by about 5 meV, on average.", "The bands have a gap of 4.77 eV, against a gap of 3.72 eV in r²SCAN. HSE06 places f bands only roughly, so these results would be unreliable if the narrow f bands of La lay near a band edge, which this calculation doesn't tell.", "These bands leave out spin–orbit coupling, which in so large a cell could need more than the 108 GiB of memory that we gave a run. It would change the coefficient wherever it splits or moves a band's edge. In the DFT code's r²SCAN, the bands have a gap of 3.63 eV with it, and a gap of 3.72 eV without.", "The sums count the calculated bands' states within 1.2 eV of the band edges, with BoltzTraP2's limit on the Fermi function's argument (fd._FD_XMAX) set to 60. For the second set, our script finds the mean squared velocity at each energy in bins of 0.005 meV, on up to eight randomly shifted k-meshes.", "BoltzTraP2 interpolated the bands from 70 k-points that symmetry leaves distinct, and misses further points near the edges by about 4 meV. The crystal's lattice planes lie up to 12.8 Å apart, so each k-point near a band edge was put on a line of 12 across the zone, at right angles to those planes. As a check, the sums were repeated with lines of half as many, and with a Fourier series that is smoother from one line to the next, each time with other random shifts. That changes the given tables of Seebeck coefficients and conductivities by 5% or less, with a coefficient's size taken as at least 86 μV/K and at most 500. Any that it changes by over 5%, or doesn't give, is null, as is an axis's coefficient wherever its conductivity is. So is any mass or power factor that rests on one, or itself changes by over 10%, or whose best doping isn't settled.", "The highest power factor is sought among the dopings of 10¹⁷ to 10²¹ per cm³ that give the coefficient the carriers' own sign, and leave the Fermi level within 0.5 eV of the gap. At 900 K it is still rising at one of those limits.", "The remaining notes are on the crystal's structure and ground state.", "The crystal lies 7 meV per atom above another structure of this formula, one from the Materials Project in space group P2_12_12_1 too but with its atoms arranged differently."]}, "run_times": {"this_property": ["r²SCAN single point with band energies, 4 runs (72 atoms, 12 k-points): from 42 s (bands at 3 k-points) to 2.8 min (bands at 40 k-points) on 16 vCPUs (Intel Xeon), summing to 5.3 min.", "Gaussian-process model of a hybrid's correction to the bands, 3 runs: 1 to 2 s each on 4 vCPUs (AMD EPYC), summing to 5 s.", "HSE06 single point with band energies, 3 runs (72 atoms, 4 k-points, bands at 5 k-points, light settings): 2.0 to 2.1 min each on 32 vCPUs (Intel Xeon), summing to 6.2 min.", "r²SCAN single point with band energies, 2 runs (72 atoms, 12 k-points): 3.1 min (bands at 28 k-points) and 4.5 min (bands at 27 k-points) on 16 vCPUs (Intel Xeon).", "BoltzTraP2, band interpolation and Boltzmann transport, 3 runs (72 atoms, 72 bands): from 42 s to 49 s (both of those: 70 irreducible k-points) on 4 vCPUs (AMD EPYC), summing to 2.3 min.", "Together these used 6.9 vCPU-hours."]}}